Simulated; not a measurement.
{"formula": "K2Sb4S7", "space_group": "C2/c", "property": "lattice thermal conductivity", "of": {"temperature_K": 300}, "method": {"name": "the phonons' Boltzmann equation with three-phonon, four-phonon and isotope scattering, and wave-like tunnelling between branches, on forces from r²SCAN+rVV10", "program": "The DFT code, phono3py 4.13 and FourPhonon 1.3, with our own scripts for the force constants", "known_error": "In our test of r²SCAN near 300 K on 7 crystals with such strongly damped phonons, it was typically a factor of 1.4 from the measured value, and mostly too low."}, "notes": ["The conductivity is a mean over directions, for the perfect lattice as it is at 0 K, whether or not that survives to this temperature.", "The force constants were fitted to the forces in 70 randomly displaced supercells, with Born charges found by perturbation theory with r²SCAN.", "The strongest bonds set the cubic forces' share, which says little of a loosely held atom.", "The carriers' medians are weighted by the heat that each mode carries, and that of the free path needn't be the product of the other two. These medians follow whichever modes still carry the heat, so more scattering can raise them.", "Branches are counted from the lowest at each wavevector.", "The phonons' mesh has 210 wavevectors, and a listed mode's share of the heat is that of all its equivalent wavevectors together. The modes nearest Γ also stand for the longer waves that the mesh misses, so their shares, and those of the lowest frequencies, depend on the mesh.", "Tunnelling between branches is in the conductivity, and is left out of the shares of the heat and of the medians.", "An element's sites are numbered in the order in which the structure lists them.", "Wavevectors q are in the reciprocal axes of the conventional cell.", "The values leave out spin–orbit coupling.", "The remaining notes are on the crystal's structure and ground state.", "The gap in r²SCAN+rVV10 is typically 20 to 30% too narrow, by our tests."], "caution": "Some of these results are doubtful; see the notes after them.", "values": {"conductivity_W_per_m_K": 0.66, "conductivity_by_axis_W_per_m_K": {"a": 0.7, "b": 0.55, "c": 0.77}, "principal_conductivities_W_per_m_K": [0.54, 0.55, 0.9], "isotopically_pure_conductivity_W_per_m_K": 0.66, "conductivity_in_100_nm_grains_W_per_m_K": 0.58, "conductivity_by_axis_within_one_100_nm_grain_W_per_m_K": {"a": 0.61, "b": 0.49, "c": 0.68}, "frequency_below_which_heat_is_carried_in_100_nm_grains_cm-1": {"50%": 30, "90%": 127}, "percent_of_heat_by_the_lowest_three_branches_in_100_nm_grains": 52, "lattice_thermal_diffusivity_mm2_per_s": 0.46, "isochoric_heat_capacity_MJ_per_m3_K": 1.44, "heat_carriers": {"median_free_path_nm": 13, "median_speed_km_per_s": 1.4, "median_lifetime_ps": 8.2, "percent_of_heat_capacity_that_carries_half_the_heat": 0.59}, "frequency_below_which_heat_is_carried_cm-1": {"50%": 26, "90%": 110}, "percent_of_heat_by_frequency_cm-1": {"0 to 20": 40, "20 to 40": 32, "40 to 60": 9, "60 to 80": 5, "80 to 100": 3, "100 to 120": 2, "120 to 140": 2, "140 to 160": 2, "160 to 180": 1, "over 180": 4}, "percent_of_heat_by_branch": {"1": 18, "2": 24, "3": 17, "4": 6, "5": 9, "6": 2, "7 to 78": 23}, "modes_that_carry_the_most_heat": [{"branch": 3, "at": "q = (1/5, 0, 0)", "equivalent_wavevectors": 2, "frequency_cm-1": 19, "speed_km_per_s": 3.0, "lifetime_ps": 21, "percent_of_heat": 4.9}, {"branch": 2, "at": "q = (1/5, 1/7, 0)", "equivalent_wavevectors": 4, "frequency_cm-1": 18, "speed_km_per_s": 1.9, "lifetime_ps": 25, "percent_of_heat": 3.8}, {"branch": 2, "at": "q = (1/5, 0, 0)", "equivalent_wavevectors": 2, "frequency_cm-1": 13, "speed_km_per_s": 2.2, "lifetime_ps": 27, "percent_of_heat": 3.4}, {"branch": 2, "at": "q = (0, 1/7, 1/3)", "equivalent_wavevectors": 4, "frequency_cm-1": 16, "speed_km_per_s": 1.9, "lifetime_ps": 20, "percent_of_heat": 3.1}, {"branch": 1, "at": "q = (0, 0, 1/3)", "equivalent_wavevectors": 2, "frequency_cm-1": 11, "speed_km_per_s": 1.7, "lifetime_ps": 37, "percent_of_heat": 2.9}, {"branch": 3, "at": "q = (0, 1/7, 0)", "equivalent_wavevectors": 2, "frequency_cm-1": 18, "speed_km_per_s": 2.8, "lifetime_ps": 15, "percent_of_heat": 2.7}, {"branch": 3, "at": "q = (0, 0, 1/3)", "equivalent_wavevectors": 2, "frequency_cm-1": 19, "speed_km_per_s": 2.1, "lifetime_ps": 22, "percent_of_heat": 2.6}, {"branch": 2, "at": "q = (0, 1/7, 0)", "equivalent_wavevectors": 2, "frequency_cm-1": 10, "speed_km_per_s": 1.6, "lifetime_ps": 40, "percent_of_heat": 2.3}], "heat_capacity_weighted_anharmonic_linewidth_percent_of_frequency": 4.9, "cubic_forces_at_classical_thermal_displacements_percent_of_harmonic": 20, "four_phonon_percent_of_heat_carrying_phonons_scattering": 13, "tunnelling_percent_of_conductivity": 35}, "structure": {"cell": {"a": 10.017, "b": 7.963, "c": 17.625, "beta": 95.48}, "sites": [["K", "8f", 0.1642, 0.1144, 0.205], ["Sb", "8f", 0.0059, 0.3745, 0.6191], ["Sb", "8f", 0.1725, 0.0272, 0.4678], ["S", "4e", 0, 0.4918, 0.25], ["S", "8f", 0.0265, 0.2033, 0.0391], ["S", "8f", 0.1163, 0.1246, 0.8438], ["S", "8f", 0.2275, 0.247, 0.6293]], "relaxed_in": "r²SCAN+rVV10", "starting_structure": "a measured one from the Crystallography Open Database"}, "ground_state": {"method": "r²SCAN+rVV10", "program": "dft", "energy_above_hull_meV_per_atom": 0, "magnetic_order": "none"}, "notes_on_the_results": {"notes": ["The direction of the lowest principal value lies 37° from the normal to b and c.", "The conductivity would be 10% higher without four-phonon scattering, and unchanged in the relaxation-time approximation.", "Our own correction for the longest sound waves, which phono3py's mesh samples poorly, gives 11% of the conductivity.", "The grains' walls are taken to scatter every phonon. The conductivity in grains includes 0.23 W/(m K) of tunnelling, which was calculated again with the walls' scattering added to the modes' widths. The values by axis within one grain include tunnelling.", "Tunnelling isn't calculated again for the mean values without four-phonon scattering and with one isotope of each element, but is held at 0.23 W/(m K).", "By the fitted force constants, the lowest optical mode at Γ is 31 cm⁻¹, moving the atoms mostly along b, with 79% of its kinetic energy on Sb (49% on Sb2 and 30% on Sb1) and 18% on S; and the lowest mode of the waves that double the cell, at q = (0, 0, 1/2), is 15 cm⁻¹, with 63% of its kinetic energy on Sb (34% on Sb1 and 29% on Sb2) and 27% on S. Under 40 cm⁻¹ the fit can be off by tens of cm⁻¹, and can hide a weak instability. A mode can be low because its atoms are heavy, so these shares needn't show which atom is held most loosely.", "At 300 K its phonons are strongly damped. Heat then also shifts their frequencies, which is left out, and can change the value by a third or more.", "A separate calculation of its harmonic spectrum, by frozen waves, found no imaginary mode at its own wavevectors.", "The remaining notes are on the crystal's structure and ground state.", "An estimate puts this formula's other structure higher. It rests on a stored DFT result in the DFT code's r²SCAN, shifted by a fit to the scale of the DFT code's r²SCAN+rVV10. Only the shift depends on a structure that a learned potential relaxed."]}, "run_times": {"this_property": ["Drawing of randomly displaced supercells: 3 s on 4 vCPUs (AMD EPYC).", "r²SCAN+rVV10 single point, 70 runs: from 34 s (78 atoms, 3 k-points) to 4.5 min (130 atoms, 3 k-points) on 4 vCPUs, summing to 1.7 h.", "r²SCAN+rVV10 single point, 2 runs: 4 s (78 atoms, 12 k-points) and 5 s (130 atoms, 8 k-points) on one H100 GPU.", "r²SCAN+rVV10 single point, 2 runs: 29 s (78 atoms, 12 k-points) and 54 s (130 atoms, 8 k-points) on 16 vCPUs (AMD EPYC).", "r²SCAN DFPT permittivity and Born charges with their ground state (26 atoms, 24 k-points, further k-points of its own for the field's response): 92 s on 4 vCPUs (AMD EPYC 9R45).", "phono3py and FourPhonon, phonon Boltzmann transport with three-phonon scattering and randomly sampled four-phonon processes, after a fit of force constants to given forces (26 atoms, 210 three-phonon q-points): 8.1 min on 16 vCPUs (AMD EPYC).", "Together these used 9.5 vCPU-hours and 9 s of an H100."]}}